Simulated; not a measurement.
{"formula": "BaNb8O14", "space_group": "Pbam", "property": "band gap under pressure", "method": {"name": "r²SCAN, from cells of slightly less and more volume with the shape and atoms relaxed, at 0 K", "program": "dft", "known_error": "In our tests of r²SCAN on nine mostly stiff crystals without moments, the gap's dE/d ln V was on average 1.0 eV from the measured one and its dE/dP 7 meV per GPa, though a soft crystal's error per GPa can be many times that."}, "caution": "Some of these results are doubtful; see the notes after them.", "structure": {"cell": {"a": 9.379, "b": 10.283, "c": 5.956}, "sites": [["Ba", "2a", 0, 0, 0], ["Nb", "4g", 0.119, 0.3351, 0], ["Nb", "4h", 0.1185, 0.8368, 0.5], ["Nb", "8i", 0.1238, 0.5763, 0.2311], ["O", "2b", 0, 0, 0.5], ["O", "2d", 0, 0.5, 0.5], ["O", "4g", 0.2431, 0.1554, 0], ["O", "4h", 0.2305, 0.6789, 0.5], ["O", "8i", 0.0063, 0.7534, 0.2477], ["O", "8i", 0.2435, 0.9127, 0.2508]], "relaxed_in": "r²SCAN", "starting_structure": "a calculated one from the Materials Project"}, "values": {"gap_slope_with_pressure_meV_per_GPa": 3.9, "gap_slope_with_log_volume_eV": -0.74, "least_direct_gap_slope_with_log_volume_eV": -1.05, "hydrostatic_bulk_modulus_GPa": 189}, "ground_state": {"method": "r²SCAN", "program": "dft", "energy_above_hull_meV_per_atom": 0, "band_gap_eV": 0.33, "magnetic_order": "none"}, "notes_on_the_results": {"notes": ["With 1% less and more volume (steps of 0.01 in ln V), and the shape and atoms relaxed, the pressure changes by +1.93 and −1.84 GPa, which is a bulk modulus of 189 GPa. Each 1% of volume changes a by 0.50%, b by 0.24% and c by 0.26%.", "The r²SCAN gap changes by +9 meV when squeezed and by −6 meV when stretched, so dE/d ln V is −0.74 eV and dE/dP is 3.9 meV per GPa.", "The least direct gap changes by +12 meV when squeezed and by −9 meV when stretched, so its dE/d ln V is −1.05 eV and its dE/dP is 5.6 meV per GPa.", "A slope of under 1 eV in the volume is within the method's error, so even its sign is unsure.", "The remaining notes are on the crystal's structure and ground state.", "In r²SCAN, a gap as narrow as this crystal's is often half the real one, or less."]}, "run_times": {"this_property": ["r²SCAN relaxation in a fixed cell, 6 runs (46 atoms, 72 k-points): from 25 s (1 step) to 2.3 min (8 steps) on 16 vCPUs (AMD EPYC), summing to 7.0 min.", "r²SCAN single point with band energies, 3 runs (46 atoms, 54 k-points): from 31 s (bands at 53 k-points) to 61 s (bands at 69 k-points) on 16 vCPUs (AMD EPYC), summing to 2.2 min.", "Together these used 2.5 vCPU-hours."]}}